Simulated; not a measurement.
{"formula": "PdV2Se2S4", "space_group": "C2/m", "property": "plasma frequency and Fermi velocity", "method": {"name": "r²SCAN+rVV10", "program": "The DFT code and BoltzTraP2 26.3.1", "known_error": "In our tests on 28 metals, its plasma frequencies missed the measured ones by 13% in the median and were mostly too high, most of all in the magnets Fe and FeSn, at 1.7 and 2.6 times the measured."}, "notes": ["BoltzTraP2 interpolated the bands from 908 irreducible k-points. The sums over the Fermi surface are at 300 K, without spin–orbit coupling. The plasma frequency is Drude's, unscreened. All electrons are taken to have one mean free path λ, which isn't calculated. Correlations that make electrons heavier are left out."], "values": {"plasma_frequency_eV": 2.12, "rms_fermi_velocity_1e5_m_per_s": 3.97, "resistivity_times_mean_free_path_1e-16_ohm_m2": 46.6, "lowest_plasma_frequency_eV": 0.59, "highest_plasma_frequency_eV": 3.35, "resistivity_times_mean_free_path_along_best_axis_1e-16_ohm_m2": 20.5, "resistivity_times_mean_free_path_along_worst_axis_1e-16_ohm_m2": 387}, "structure": {"cell": {"a": 12.115, "b": 3.119, "c": 9.656, "beta": 114.44}, "sites": [["Pd", "2a", 0, 0, 0], ["V", "4i", 0.322, 0, 0.7046], ["Se", "4i", 0.0054, 0, 0.2563], ["S", "4i", 0.2096, 0, 0.1325], ["S", "4i", 0.3255, 0, 0.4505]], "relaxed_in": "r²SCAN+rVV10", "starting_structure": "a calculated one from the Open Quantum Materials Database"}, "ground_state": {"method": "r²SCAN+rVV10", "program": "dft", "energy_above_hull_meV_per_atom": 97, "magnetic_order": "none"}, "notes_on_the_results": {"notes": ["The plasma frequency is 3.35 eV along b, 1.38 at 13° from the normal to the ab plane and 0.59 at 13° from a, with a root mean square of 2.12. On their own k-mesh, these sums have 0.20 states per eV and atom at the Fermi level.", "The resistivity times λ is 20.5 × 10⁻¹⁶ Ω m² along b, 77.3 at 12° from the normal to the ab plane and 387 at 12° from a, with a harmonic mean of 46.6."]}, "run_times": {"this_property": ["r²SCAN+rVV10 single point with band energies, 5 runs (9 atoms, 300 k-points): from 8 s (bands at 125 k-points) to 20 s (bands at 908 k-points) on 16 vCPUs (AMD EPYC), summing to 69 s.", "BoltzTraP2, band interpolation and Boltzmann transport, 3 runs (9 atoms, 3 bands): from 2 s (125 irreducible k-points) to 5 s (908 irreducible k-points) on 4 vCPUs (AMD EPYC), summing to 10 s.", "Together these used 19 vCPU-minutes."]}}